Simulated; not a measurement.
{"formula": "CeNbO4", "space_group": "I4_1/a", "property": "band gap", "method": {"name": "HSE06, without phonons or spin–orbit coupling", "program": "dft", "known_error": "We have no test on such magnets, and in our tests on 44 magnetic insulators of 3d metals HSE06 missed the measured gap by 0.7 eV on average."}, "notes": ["The least direct gap is taken within one spin.", "HSE06's band edges were sought on its k-mesh, at points where the ground state's bands lie at or near their edges, and where its own levels pointed to a narrower gap. So a place that symmetry doesn't fix is usually taken from those bands, and is only rough.", "Coordinates of k are in the reciprocal axes of the conventional cell.", "The remaining notes are on the crystal's structure and ground state.", "r²SCAN+U can choose the wrong magnetic order, or give one to a crystal that really has none."], "caution": "The crystal's structure or ground state is in some doubt; see the notes after the results.", "structure": {"origin_choice": 2, "cell": {"a": 5.373, "c": 11.513}, "sites": [["Ce", "4a", 0, 0.25, 0.125], ["Nb", "4b", 0, 0.25, 0.625], ["O", "16f", 0.1646, 0.0059, 0.7113]], "relaxed_in": "r²SCAN+U (U = 1 eV on Ce)", "starting_structure": "a measured one from the Crystallography Open Database"}, "values": {"band_gap_eV": 3.25, "gap_type": "indirect", "valence_top_at": "Γ", "conduction_bottom_at": "near k = (0.44, 0.44, 0.44)", "least_direct_gap_eV": 3.36, "least_direct_gap_at": "near k = (0.44, 0.44, 0.44)", "sizes_of_the_largest_moments_within_atomic_spheres_μB": {"Ce": 0.95}}, "measured": ["Measured on CeNbO4 (monoclinic fergusonite, C2/c): band gap 3.25 eV (powder, 300 K, diffuse reflectance).", "Measured on CeNbO4 (C2/c): optical gap 3.25 eV (from a fit with excitons, not a Tauc plot, at room temperature, by diffuse reflectance, on a powder)."], "ground_state": {"method": "r²SCAN+U", "program": "dft", "energy_above_hull_meV_per_atom": 0, "band_gap_eV": 1.56, "magnetic_order": "ferromagnetic", "kind_of_order_is_decided_in_this_method": false}, "notes_on_the_results": {"notes": ["Both edges belong to the majority spin.", "The remaining notes are on the crystal's structure and ground state.", "The magnetic order is undecided, since the lowest states are too close to rank with confidence.", "The gap depends on the order: in r²SCAN+U and on the same k-points, another state, with opposed spins and no net moment, has a gap that is 0.08 eV wider."]}, "run_times": {"this_property": ["HSE06 single point with band energies (12 atoms, 4×4×4 k-mesh, bands at 4 k-points, spin-polarised): 2.9 min on 16 vCPUs (AMD EPYC)."]}}